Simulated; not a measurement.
{"formula": "Y5Cu2Al", "space_group": "I4/mcm", "property": "magnetic ground state among collinear orders", "method": {"name": "r²SCAN", "program": "dft", "known_error": "On metals with no moment on V to Ni or in an f shell in our tests, it told rightly whether a magnet has a net moment or is an antiferromagnet in 4 of 7, gave moments to 7 of 18 that have no magnetic order, and made weak magnets' moments several times too large. Its competing phases and elements may have used any of our builds. Put on one zero, their energies agreed within 0.13 meV per atom in nine of ten, but about one magnetic run in fifty ended in another state."}, "notes": ["The moments are spins alone, and a site's is that within a sphere whose radius is about 0.4 of its atom's shortest bond.", "A label such as Y2 counts that element's sites, in the structure's order."], "caution": "Some of these results are doubtful; see the notes after them.", "values": {"magnetic_order": "ferromagnetic", "kind_of_order_is_decided_in_this_method": false, "net_moment_μB_per_formula_unit": 0.96, "magnetisation_T": 0.056, "site_moments_μB": {"Y2": 0.07, "Al": 0.05}, "spin_polarisation_at_fermi_level_percent": -2, "list_of_orders": [{"order": "parallel spins", "energy_meV_per_magnetic_atom": 0}, {"order": "no moments", "energy_meV_per_magnetic_atom": 5.5}]}, "structure": {"cell": {"a": 7.796, "c": 13.132}, "sites": [["Y", "4c", 0, 0, 0], ["Y", "16l", 0.1607, 0.6607, 0.1431], ["Cu", "8h", 0.3756, 0.8756, 0], ["Al", "4a", 0, 0, 0.25]], "relaxed_in": "r²SCAN", "starting_structure": "a calculated one from the Alexandria database"}, "ground_state": {"method": "r²SCAN", "program": "dft", "energy_above_hull_meV_per_atom": 25}, "notes_on_the_results": {"notes": ["By their coarse meshes of k-points, the list's energies can be several meV off.", "The polarisation is averaged over about 0.1 eV, and is negative since it favours the minority spin.", "The magnetic order is undecided, since a rougher run with opposed spins, which are slight within the atomic spheres, ended near or below parallel spins and wasn't followed up. The values are for the lowest of the other states. DFT often gives a metal weak moments that the real one lacks, so this one's may not be real.", "No state is clearly lower than this one, of those found from seven collinear starts. The list's distances and energies, per magnetic atom, are from rougher runs with fewer k-points, on the structure relaxed from parallel spins. With the full k-points, and relaxed only where that promised a gain, the best other state lies 5.6 meV per magnetic atom higher. Most of the moment lies outside the spheres of the atoms that count as magnetic, so these energies aren't couplings between those atoms' spins. One rougher run, whose opposed spins are slight within the atomic spheres, ended 1.8 meV per magnetic atom below parallel spins, and isn't counted among the other states. So parallel spins may lead by less or not at all. The atoms that count as magnetic here are 4/5 of the Y."]}}